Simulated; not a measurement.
{"formula": "Ba2BiNpO6", "space_group": "C2/m", "property": "magnetic ground state among collinear orders", "method": {"name": "r²SCAN", "program": "dft", "known_error": "On compounds of Ce, Yb and the actinides in our tests, it told rightly whether a magnet has a net moment or is an antiferromagnet in 29 of 41, and gave moments to 30 of 43 that have no magnetic order."}, "notes": ["The moments are spins alone, and a site's is that within a sphere whose radius is about 0.4 of its atom's shortest bond.", "A label such as O1 counts that element's sites, in the structure's order.", "The values with spin–orbit coupling rest on a further run, with no atom moved and the spins started along c. All the others leave it out. A small change in an actinide's spin doesn't show that the coupling matters little.", "A partly filled 5f shell has several states in r²SCAN, and a calculation can end in one that is up to 0.1 eV per atom above the lowest, with another gap and another ranking of the magnetic orders.", "The moments on neptunium are the spins alone, without the orbital moment, which opposes the spin and is usually as large or larger. The real moments on neptunium, and their order, may be quite different, or they may vanish.", "r²SCAN puts the filled 5f levels of neptunium too high and the empty ones too low, so the real gap may be much wider than r²SCAN's, as it was by 1.5 to 2 eV in our tests of three dioxides.", "The ground state's two gaps alone don't show whether spin–orbit coupling has inverted the bands.", "With spin–orbit coupling a gap in r²SCAN is usually too narrow, unless the bands are inverted, so it needn't be nearer the real one than the gap without."], "caution": "Some of these results are doubtful; see the notes after them.", "values": {"magnetic_order": "antiferromagnetic", "kind_of_order_is_decided_in_this_method": true, "net_moment_μB_per_formula_unit": 0.0, "site_moments_μB": {"Np": [1.85, -1.85], "O1": [0.03, -0.03]}, "with_spin_orbit": {"sizes_of_spin_moments_μB": {"Np": 1.71}}, "without_it_on_the_same_k_points": {"sizes_of_spin_moments_μB": {"Np": 1.85}}, "list_of_orders": [{"order": "the ground state's order (spins opposed in none of the Np–Np pairs at 6.19 Å, half at 6.21 Å and all at 6.28 Å)", "energy_meV_per_magnetic_atom": -4.5}, {"order": "spins opposed in all of the Np–Np pairs at 6.19 Å, half at 6.21 Å and none at 6.28 Å", "energy_meV_per_magnetic_atom": -2.2}, {"order": "spins opposed in none of the Np–Np pairs at 6.19 Å, all at 6.21 Å and none at 6.28 Å", "energy_meV_per_magnetic_atom": -1.1}, {"order": "spins opposed in all of the Np–Np pairs at 6.19 Å, half at 6.21 Å and all at 6.28 Å", "energy_meV_per_magnetic_atom": -0.3}, {"order": "parallel spins", "energy_meV_per_magnetic_atom": 0}]}, "structure": {"cell": {"a": 10.776, "b": 6.193, "c": 6.281, "beta": 125.68}, "sites": [["Ba", "4i", 0.2507, 0, 0.7405], ["Bi", "2a", 0, 0, 0], ["Np", "2d", 0, 0.5, 0.5], ["O", "4i", 0.2628, 0, 0.1805], ["O", "8j", 0.0482, 0.2603, 0.31]], "relaxed_in": "r²SCAN", "starting_structure": "a calculated one, made by putting other elements into a structure from the Materials Project or the Crystallography Open Database and relaxing it with the learned potential PET-OMat"}, "ground_state": {"method": "r²SCAN", "program": "dft", "energy_above_hull_meV_per_atom": 28}, "notes_on_the_results": {"notes": ["By their coarse meshes of k-points, the list's energies can be several meV off.", "Spins are parallel out to 6.19 Å, and opposed in half of the Np–Np pairs at 6.21 Å and in all at 6.28 Å. With its spins parallel, the net moment is 2.00 μB per formula unit, which counts the spin outside the spheres too.", "This is the lowest state found from seven collinear starts. The list's distances and energies, per Np, are from rougher runs with fewer k-points, on the structure relaxed from parallel spins. With the full k-points, and relaxed only where that promised a gain, this state lies 4.6 meV per Np below parallel spins. Relaxing this order promised next to no gain, so its structure is the one to which the parallel start relaxed. The list leaves out the state without moments, which lies at +569."]}}